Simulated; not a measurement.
{"formula": "Li2VO2F", "space_group": "C2/m", "property": "magnetic ground state among collinear orders", "method": {"name": "r²SCAN+U (U = 1 eV on V)", "program": "dft", "known_error": "On oxides and halides with a U in our tests, it told rightly whether a magnet has a net moment or is an antiferromagnet in 158 of 184, missed measured ordered moments by 0.3 μB on average, and gave an order to 10 of 11 that really have none. Its competing phases and elements may have used any of our builds. Put on one zero, their energies agreed within 0.13 meV per atom in nine of ten, but about one magnetic run in fifty ended in another state."}, "notes": ["The moments are spins alone, and a site's is that within a sphere whose radius is about 0.4 of its atom's shortest bond.", "In our tests on oxides, the gap in r²SCAN with a U missed measured ones by 0.5 eV on average, and was about as often too wide as too narrow.", "With a U, an order of the d orbitals can distort a crystal far more than it really does."], "caution": "Some of these results are doubtful; see the notes after them.", "structure": {"cell": {"a": 5.044, "b": 2.892, "c": 7.137, "beta": 90.6}, "sites": [["Li", "4i", 0.3323, 0, 0.3408], ["V", "2a", 0, 0, 0], ["O", "4i", 0.3382, 0, 0.8419], ["F", "2c", 0, 0, 0.5]], "relaxed_in": "r²SCAN+U (U = 1 eV on V)", "starting_structure": "a calculated one from the Materials Project"}, "values": {"magnetic_order": "antiferromagnetic", "kind_of_order_is_decided_in_this_method": false, "net_moment_μB_per_formula_unit": 0.0, "site_moments_μB": {"V": [1.47, -1.47]}, "list_of_orders": [{"order": "the ground state's order (spins opposed in 2/3 of the V–V pairs at 2.92 Å, 2/3 at 5.05 Å and none at 7.11 Å)", "energy_meV_per_magnetic_atom": -46}, {"order": "spins opposed in 2/3 of the V–V pairs at 2.92 Å, 2/3 at 5.05 Å and half at 7.11 Å", "energy_meV_per_magnetic_atom": -46}, {"order": "spins opposed in 2/3 of the V–V pairs at 2.92 Å, 2/3 at 5.05 Å and all at 7.11 Å", "energy_meV_per_magnetic_atom": -46}, {"order": "spins opposed in 2/3 of the V–V pairs at 2.92 Å, 1/3 at 5.05 Å and none at 7.11 Å", "energy_meV_per_magnetic_atom": -37}, {"order": "parallel spins", "energy_meV_per_magnetic_atom": 0}]}, "ground_state": {"method": "r²SCAN+U", "program": "dft", "energy_above_hull_meV_per_atom": 4}, "notes_on_the_results": {"notes": ["By their coarse meshes of k-points, the list's energies can be several meV off.", "The crystal's structure is within 0.1 Å of space group P-3m1.", "The crystal's relaxation began in space group P-3m1 with 6 atoms in the primitive cell, and didn't keep that symmetry.", "The magnetic order is undecided, since the states that were compared may fill their orbitals differently. The values are for the one that ends lowest. Spins are parallel out to 2.89 Å, and opposed in all of the V–V pairs at 2.91 Å. The spins form alternating (100) layers, 2.5 Å apart.", "This is the lowest state found from ten collinear starts. The list's distances and energies, per V, are from rougher runs with fewer k-points, on the structure relaxed from parallel spins. With the two compared states relaxed and with the full k-points, this state lies 62 meV per V below parallel spins. The list leaves out further states, from −37 up.", "This order drops a symmetry axis through the V ions, whose partly filled d level can then take a filling of its orbitals that parallel spins may have missed. So its difference from parallel spins may not be a coupling of the spins, and the order is in doubt.", "The electrons with a U may settle in several states, and this is the lowest that a search found in this cell. The orbitals with a U have less symmetry than the starting structure, and the atoms were free to follow."]}}